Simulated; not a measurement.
{"formula": "V4AlC3", "space_group": "P6_3/mmc", "property": "Raman spectrum", "method": {"name": "harmonic modes at Γ, from force constants by perturbation theory in r²SCAN", "program": "The DFT code, with our own scripts for the modes and their symmetries", "known_error": "In our tests on 8 metals, half of 23 measured Raman lines were met within 2.1%, but three were 13 to 15% off."}, "notes": ["Only a few kinds of bond are examined in naming a mode's motion, so it may also stretch others.", "The lines' areas aren't calculated.", "The k-points can move a metal's low modes far: in our tests a denser mesh raised one by half in one metal, and made a large imaginary one real in another."], "caution": "Some of these results are doubtful; see the notes after them.", "values": {"lines_allowed_by_symmetry": 10, "strongest_line_cm-1": null, "strongest_line_percent_of_area": null, "strongest_line_efficiency_1e-9_per_cm_per_sr": null, "total_efficiency_1e-9_per_cm_per_sr": null, "lines": [{"frequency_cm-1": 102, "symmetry": "E2g", "kinetic_energy_and_motion": "V 64%, Al 28%"}, {"frequency_cm-1": 142, "symmetry": "E1g", "kinetic_energy_and_motion": "V 90%"}, {"frequency_cm-1": 185, "symmetry": "E2g", "kinetic_energy_and_motion": "Al 61%, V 37%"}, {"frequency_cm-1": 230, "symmetry": "A1g", "kinetic_energy_and_motion": "V 91%"}, {"frequency_cm-1": 238, "symmetry": "E1g", "kinetic_energy_and_motion": "V 100%"}, {"frequency_cm-1": 239, "symmetry": "E2g", "kinetic_energy_and_motion": "V 89%"}, {"frequency_cm-1": 386, "symmetry": "A1g", "kinetic_energy_and_motion": "V 100%"}, {"frequency_cm-1": 664, "symmetry": "E2g", "kinetic_energy_and_motion": "C 90%; stretches V–C"}, {"frequency_cm-1": 666, "symmetry": "E1g", "kinetic_energy_and_motion": "C 90%; stretches V–C"}, {"frequency_cm-1": 687, "symmetry": "A1g", "kinetic_energy_and_motion": "C 91%; stretches V–C"}], "optical_modes_by_where_symmetry_allows_them": {"Raman": "3A1g + 3E1g + 4E2g", "infrared": "4A2u + 4E1u", "neither Raman nor infrared": "4B1g + 4B2u + 4E2u"}}, "structure": {"cell": {"a": 2.907, "c": 22.715}, "sites": [["V", "4e", 0, 0, 0.1545], ["V", "4f", "1/3", "2/3", 0.0543], ["Al", "2c", "1/3", "2/3", 0.25], ["C", "2a", 0, 0, 0], ["C", "4f", "1/3", "2/3", 0.6078]], "relaxed_in": "r²SCAN", "starting_structure": "a calculated one from the Materials Project"}, "ground_state": {"method": "r²SCAN", "program": "dft", "energy_above_hull_meV_per_atom": 13, "magnetic_order": "none"}, "notes_on_the_results": {"notes": ["In r²SCAN the crystal has no gap, so any laser would be in resonance.", "A separate calculation of its harmonic spectrum, by frozen waves, found no imaginary mode at its own wavevectors."]}, "run_times": {"this_property": ["r²SCAN DFPT Γ-point phonons with their ground state (16 atoms, 867 k-points): 21 min on 16 vCPUs (Intel Xeon)."]}}